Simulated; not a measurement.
{"formula": "NaMg3(HAsO4)2(AsO4)", "space_group": "C2/c", "property": "band gap", "method": {"name": "HSE06, without phonons or spin–orbit coupling, but for the values that name the coupling", "program": "dft", "known_error": "In our tests on crystals other than halides to which it gave 4 to 6 eV, HSE06 missed 14 measured band gaps by 0.4 eV on average, nearly always too narrow, and 28 edges of absorption by as much, either way."}, "notes": ["Coordinates of k are in the reciprocal axes of the conventional cell."], "structure": {"cell": {"a": 11.958, "b": 12.318, "c": 6.752, "beta": 112.6}, "sites": [["Na", "4e", 0, 0.0275, 0.25], ["Mg", "4e", 0, 0.7233, 0.25], ["Mg", "8f", 0.2079, 0.1609, 0.6184], ["H", "8f", 0.1131, 0.5082, 0.305], ["As", "4e", 0, 0.3134, 0.25], ["As", "8f", 0.218, 0.1149, 0.1113], ["O", "8f", 0.0346, 0.2351, 0.4733], ["O", "8f", 0.1172, 0.3958, 0.2714], ["O", "8f", 0.1292, 0.4071, 0.8343], ["O", "8f", 0.1477, 0.0045, 0.5917], ["O", "8f", 0.155, 0.1789, 0.8744], ["O", "8f", 0.2124, 0.1862, 0.3175]], "relaxed_in": "r²SCAN", "starting_structure": "a calculated one from the Materials Cloud three-dimensional crystals database, as copied in the data set Massive Atomic Diversity"}, "values": {"band_gap_eV": 5.69, "gap_type": "indirect", "valence_top_at": "zone-boundary point k = (0, 1, 0)", "conduction_bottom_at": "Γ", "least_direct_gap_eV": 5.75, "least_direct_gap_at": "Γ", "band_gap_with_spin_orbit_eV": 5.69}, "ground_state": {"method": "r²SCAN", "program": "dft", "energy_above_hull_meV_per_atom": 0, "band_gap_eV": 4.49, "magnetic_order": "none"}, "notes_on_the_results": {"notes": ["Spin–orbit coupling doesn't change the gap in r²SCAN on this structure, and so is taken not to change HSE06's."]}, "run_times": {"this_property": ["HSE06 single point with band energies (42 atoms, 12 k-points, bands at 3 k-points): 33 s on 16 vCPUs (AMD EPYC).", "r²SCAN+SOC single point with band energies (42 atoms, 24 k-points, with a search for the band edges over many further k-points): 34 s on 16 vCPUs (AMD EPYC).", "Together these used 18 vCPU-minutes.", "Of these, the runs added for a study of the band edges with spin–orbit coupling (methods run: r²SCAN+SOC) used 9.1 vCPU-minutes.", "A calculation may also rest on runs that weren't added for it."]}}